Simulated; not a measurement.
{"formula": "MnNi", "space_group": "P4/mmm", "property": "relaxed structure and ground state", "method": {"name": "rev-vdW-DF2", "program": "VASP 6.6.1", "in_general": "The crystal is relaxed with density functional theory in VASP, a plane-wave PAW code, using rev-vdW-DF2, a nonlocal van der Waals functional, with spin. DFT starts from a learned potential's guess (PET-MAD or PET-OMat) where that lies near the starting structure, and from the starting structure too where the guess goes far. A few collinear magnetic orders are tried wherever a moment survives, and the relaxation keeps the starting symmetry unless such an order lowers it. All this is at 0 K, for perfectly ordered crystals, without zero-point energy, spin–orbit coupling or a Hubbard U. VASP gives the energies, forces and stresses, and our own optimiser moves the atoms and the cell, with the stress corrected for the finite cutoff.", "caveats": ["This functional's exchange is a GGA's, which makes a magnetic insulator's gap far too narrow, or closes it. In our test rev-vdW-DF2 gave NiCl₂ 1.0 eV, where HSE06 gave 4.2."]}, "notes": ["This functional's exchange is a GGA's, which makes a magnetic insulator's gap far too narrow, or closes it. In our test rev-vdW-DF2 gave NiCl₂ 1.0 eV, where HSE06 gave 4.2."], "caution": "Some of these results are doubtful; see the notes after them.", "structure": {"cell": {"a": 2.526, "c": 3.568}, "sites": [["Mn", "1a", 0, 0, 0], ["Ni", "1d", 0.5, 0.5, 0.5]], "relaxed_in": "rev-vdW-DF2", "starting_structure": "a calculated one from the Open Quantum Materials Database", "before_relaxation": {"space_group": "P4/mmm", "cell": {"a": 2.703, "c": 3.289}, "sites": [["Mn", "1a", 0, 0, 0], ["Ni", "1d", 0.5, 0.5, 0.5]]}}, "values": {"volume_Å3_per_atom": 11.39, "density_g_per_cm3": 8.28, "formation_energy_eV_per_atom": -0.165, "band_gap_eV": 0.0, "magnetic_order": "antiferromagnetic", "net_spin_moment_μB_per_formula_unit": 0.0, "largest_atomic_spin_moment_μB": 2.96}, "notes_on_the_results": {"notes": ["Relaxed MnNi: space group P4/mmm, 2 atoms in the primitive cell, 11.39 Å³ per atom, 8.28 g/cm³", "Neighbours: Mn has 8 Ni at 2.52 Å and 4 Mn at 2.53 Å [cuboctahedron]. Ni has 8 Mn at 2.52 Å and 4 Ni at 2.53 Å [cuboctahedron].", "DFT ends in this structure both from the starting structure and from a learned potential's guess.", "Formation energy: −0.165 eV per atom, from antiferromagnetic γ-Mn (space group I4/mmm, not its usual form) and ferromagnetic fcc Ni (space group Fm-3m).", "Magnetism: antiferromagnetic, with no net moment. Spins are opposed in all of the Mn–Mn pairs at 2.53 Å and in none at 3.57 Å. The spins form alternating (110) layers, 1.8 Å apart. The moments within atomic spheres, whose radii are about 0.4 of each atom's shortest bond and so grow with it, are Mn ±2.96 μB.", "This is the lowest state found from 19 collinear starts. On one structure close to the final one, rougher runs with fewer k-points give the states these energies in meV per Mn, by the share of Mn–Mn pairs that are opposed: this order (all at 2.53 Å and none at 3.57 Å), −424; all at 2.53 Å and 1/3 at 3.57 Å, −311; half at 2.53 Å and all at 3.57 Å, −78; parallel (2.0 μB on Mn), 0. With each relaxed and with the full k-points, this state lies 322 meV per Mn below parallel spins. The list leaves out further states, from +42 up.", "This order's structure is far from that of the state with which it's compared, and no relaxation from it ended with parallel spins, so their difference isn't counted as a coupling.", "Band gap (rev-vdW-DF2): none, so it is a metal. Its electrons could fill whole bands, but these overlap the next by at least 1.62 eV. The density of states at the Fermi level, averaged over about 0.1 eV, is 0.23 per eV per atom."]}, "run_times": {"this_calculation": ["The learned potential PET-OMat, first guess at the structure, which DFT may not use (2 atoms): 12 s on 4 vCPUs (AMD EPYC).", "VASP, rev-vdW-DF2 single point, 27 runs (spin-polarised, light settings): from 18 s (2 atoms, 192 k-points) to 4.1 min (8 atoms, 392 k-points) on 16 vCPUs, summing to 27 min.", "The learned potential PET-OMat, finite-difference Hessian to precondition DFT's relaxation, 15 runs: from 7 s (4 atoms) to 13 s (2 atoms) on 4 vCPUs (AMD EPYC), summing to 2.7 min.", "VASP, rev-vdW-DF2 relaxation, 15 runs: from 80 s (2 atoms, 720 k-points, spin-polarised, 4 steps) to 13 min (4 atoms, 384 k-points, spin-polarised, 13 steps) on 16 vCPUs, summing to 78 min.", "VASP, rev-vdW-DF2 single point with band energies (4 atoms, 2,420 k-points, bands at 224 k-points, spin-polarised): 2.9 min on 16 vCPUs (AMD EPYC).", "Together these used 29 vCPU-hours."]}}